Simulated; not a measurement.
{"formula": "Ce3Pd3Bi4", "space_group": "I-43d", "property": "relaxed structure and ground state", "method": {"name": "revPBE+D3", "program": "dft", "in_general": "The crystal is relaxed with density functional theory in a plane-wave PAW code, using revPBE+D3, with spin. That is revPBE, a GGA functional, with the D3(BJ) correction for dispersion forces. DFT starts from a learned potential's guess (PET-MAD or PET-OMat) where that lies near the starting structure, and from the starting structure too where the guess goes far. A few collinear magnetic orders are tried wherever a moment survives, and the relaxation keeps the starting symmetry unless such an order lowers it. All this is at 0 K, for perfectly ordered crystals, without zero-point energy, spin–orbit coupling or a Hubbard U.", "caveats": ["Spin–orbit coupling, which is left out, may narrow or close this gap. In our tests on 266 insulators with bismuth, pooled over methods from PBE and r²SCAN to hybrids and G₀W₀, it took 0.45 eV off the gap in the median, and up to 1.7."]}, "notes": ["Ce's 4f electrons are in the valence. Functionals often place such levels poorly, and we haven't tested revPBE+D3 on them."], "structure": {"cell": {"a": 9.859}, "sites": [["Ce", "12a", 0.375, 0, 0.25], ["Pd", "12b", 0.875, 0, 0.25], ["Bi", "16c", 0.0887, 0.0887, 0.0887]], "relaxed_in": "revPBE+D3", "starting_structure": "a calculated one from the Materials Project", "before_relaxation": {"space_group": "I-43d", "cell": {"a": 10.017}, "sites": [["Ce", "12a", 0.375, 0, 0.25], ["Pd", "12b", 0.875, 0, 0.25], ["Bi", "16c", 0.0849, 0.0849, 0.0849]]}}, "values": {"volume_Å3_per_atom": 23.95, "density_g_per_cm3": 10.92, "formation_energy_eV_per_atom": -0.761, "band_gap_eV": 0.21, "least_direct_gap_eV": 0.26, "magnetic_order": "none"}, "notes_on_the_results": {"notes": ["Relaxed Ce₃Pd₃Bi₄: space group I-43d, 20 atoms in the primitive cell, 23.95 Å³ per atom, 10.92 g/cm³", "Neighbours: Ce has 4 Pd at 3.02 Å and 8 Bi (4 at 3.36 and 4 at 3.47 Å). Pd has 4 Bi at 2.78 Å and 4 Ce at 3.02 Å. Bi has 3 Pd at 2.78 Å and 6 Ce (3 at 3.36 and 3 at 3.47 Å). The shortest Bi–Bi distance is 3.63 Å.", "Formation energy: −0.761 eV per atom, from fcc Ce (space group Fm-3m), fcc Pd (space group Fm-3m) and rhombohedral Bi (space group R-3m).", "Magnetism: no moments survive from a start with parallel spins.", "Band gap (revPBE+D3): 0.21 eV, indirect, from H to a point near k = (0.21, 0, 0). The least direct gap is 0.26 eV, at a point near k = (0.8, 0, 0). Spin–orbit coupling, which is left out, may narrow or close this gap. In our tests on 266 insulators with bismuth, pooled over methods from PBE and r²SCAN to hybrids and G₀W₀, it took 0.45 eV off the gap in the median, and up to 1.7. Here k is in the reciprocal axes of the conventional cell."]}, "run_times": {"this_calculation": ["revPBE+D3 single point, 5 runs (20 atoms): from 7 s (3×3×3 k-mesh, light settings) to 85 s (3×3×3 k-mesh, spin-polarised) on 4 vCPUs, summing to 3.5 min.", "revPBE+D3 relaxation (20 atoms, 32 k-points, 6 steps): 82 s on 4 vCPUs (AMD EPYC).", "revPBE+D3 single point with band energies, 3 runs (20 atoms, 4×4×4 k-mesh): from 62 s (bands at 17 k-points) to 3.5 min (bands at 34 k-points) on 4 vCPUs, summing to 8.1 min.", "s-dftd3, D3 dispersion energies at several volumes (20 atoms): 1 s on 4 vCPUs (AMD EPYC).", "Together these used 52 vCPU-minutes."]}}